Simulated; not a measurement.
{"formula": "Sr3PdZn3", "space_group": "C2/m", "property": "plasma frequency and Fermi velocity", "method": {"name": "r²SCAN", "program": "The DFT code and BoltzTraP2 26.3.1", "known_error": "In our tests on 28 metals, its plasma frequencies missed the measured ones by 13% in the median and were mostly too high, most of all in the magnets Fe and FeSn, at 1.7 and 2.6 times the measured."}, "notes": ["BoltzTraP2 interpolated the bands from 3032 irreducible k-points. The sums over the Fermi surface are at 300 K, without spin–orbit coupling. The plasma frequency is Drude's, unscreened. All electrons are taken to have one mean free path λ, which isn't calculated. Correlations that make electrons heavier are left out."], "structure": {"cell": {"a": 11.487, "b": 4.486, "c": 15.725, "beta": 108.16}, "sites": [["Sr", "4i", 0.0252, 0, 0.3897], ["Sr", "4i", 0.1088, 0, 0.9211], ["Sr", "4i", 0.2503, 0, 0.2396], ["Pd", "4i", 0.2685, 0, 0.6116], ["Zn", "4i", 0.3246, 0, 0.462], ["Zn", "4i", 0.4083, 0, 0.9214], ["Zn", "4i", 0.4473, 0, 0.7641]], "relaxed_in": "r²SCAN", "starting_structure": "a calculated one from the Alexandria database"}, "values": {"plasma_frequency_eV": 3.01, "rms_fermi_velocity_1e5_m_per_s": 3.93, "resistivity_times_mean_free_path_1e-16_ohm_m2": 24.2, "lowest_plasma_frequency_eV": 2.18, "highest_plasma_frequency_eV": 3.65, "resistivity_times_mean_free_path_along_best_axis_1e-16_ohm_m2": 17.6, "resistivity_times_mean_free_path_along_worst_axis_1e-16_ohm_m2": 41.7}, "ground_state": {"method": "r²SCAN", "program": "dft", "energy_above_hull_meV_per_atom": 13, "magnetic_order": "none"}, "notes_on_the_results": {"notes": ["The plasma frequency is 3.65 eV along b, 3.02 normal to the ab plane and 2.18 along a, with a root mean square of 3.01. On their own k-mesh, these sums have 0.62 states per eV and atom at the Fermi level.", "The resistivity times λ is 17.6 × 10⁻¹⁶ Ω m² along b, 23.1 normal to the ab plane and 41.7 along a, with a harmonic mean of 24.2."]}, "run_times": {"this_property": ["r²SCAN single point with band energies, 10 runs (14 atoms, 120 k-points): from 21 s (bands at 64 k-points) to 93 s (bands at 1,516 k-points) on 16 vCPUs (AMD EPYC), summing to 9.2 min.", "BoltzTraP2, band interpolation and Boltzmann transport, 5 runs (14 atoms, 9 bands): from 3 s (64 irreducible k-points) to 49 s (3,032 irreducible k-points) on 4 vCPUs (AMD EPYC), summing to 65 s.", "Together these used 2.5 vCPU-hours."]}}